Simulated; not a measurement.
{"formula": "BaSnF6", "space_group": "R-3", "property": "Bader charges", "method": {"name": "r²SCAN, with Bader's analysis of the density", "program": "our DFT code", "known_error": "In our tests on over 100 crystals, our DFT code's and VASP's mean charges of an element differed by 0.01 e in the median, and by about 0.3 e at most, in perchlorates, where our DFT code's match a calculation with all the electrons."}, "notes": ["A Bader charge is not an oxidation state: in a salt it's usually smaller, and in an alloy it also counts how the atoms share the space.", "Our own script averages the atoms' charges, and gives any maximum of the density on a bond between two like atoms of a non-metal or metalloid to those atoms.", "The values leave out spin–orbit coupling.", "The remaining notes are on the crystal's structure and ground state.", "The gap of a halide in r²SCAN is typically 25 to 35% too narrow, by our tests."], "values": {"mean_charges_e": {"Ba": 1.79, "Sn": 2.83, "F": -0.77}, "mean_basin_volumes_Å3": {"Ba": 23.2, "Sn": 9.2, "F": 14.1}}, "structure": {"cell": {"a": 7.405, "c": 7.383}, "sites": [["Ba", "3a", 0, 0, 0], ["Sn", "3b", 0, 0, 0.5], ["F", "18f", 0.0668, 0.2346, 0.6656]], "relaxed_in": "r²SCAN", "starting_structure": "a calculated one from the Materials Project"}, "ground_state": {"method": "r²SCAN", "program": "our DFT code", "energy_above_hull_meV_per_atom": 0, "magnetic_order": "none"}, "run_times": {"this_property": ["Our DFT code, r²SCAN single point with Bader charges (8 atoms, 320 k-points): 4 s on 4 vCPUs (AMD EPYC)."]}}